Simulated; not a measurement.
{"formula": "Hf4ZnC2N", "space_group": "R-3m", "property": "Bader charges", "method": {"name": "r²SCAN, with Bader's analysis of the density", "program": "our DFT code", "known_error": "In our tests on over 100 crystals, our DFT code's and VASP's mean charges of an element differed by 0.01 e in the median, and by about 0.3 e at most, in perchlorates, where our DFT code's match a calculation with all the electrons."}, "notes": ["Sites are numbered by element in the order of the structure's list, and are given only where an element's atoms differ by 0.05 e or more.", "A Bader charge is not an oxidation state: in a salt it's usually smaller, and in an alloy it also counts how the atoms share the space.", "Our own script averages the atoms' charges, and gives any maximum of the density on a bond between two like atoms of a non-metal or metalloid to those atoms.", "Electrons between the atoms, as in an electride, count as an atom's unless the density has a maximum there.", "The values leave out spin–orbit coupling."], "values": {"mean_charges_e": {"Hf": 1.86, "Zn": -1.09, "C": -2.2, "N": -1.93}, "charges_of_unlike_sites_e": {"Hf1": 2.08, "Hf2": 1.63}, "mean_basin_volumes_Å3": {"Hf": 12.4, "Zn": 21.8, "C": 13.6, "N": 12.7}}, "structure": {"cell": {"a": 3.25, "c": 36.529}, "sites": [["Hf", "6c", 0, 0, 0.1295], ["Hf", "6c", 0, 0, 0.3923], ["Zn", "3a", 0, 0, 0], ["C", "6c", 0, 0, 0.2392], ["N", "3b", 0, 0, 0.5]], "relaxed_in": "r²SCAN", "starting_structure": "a calculated one, made by putting other elements into a structure from the Materials Project or the Crystallography Open Database and relaxing it with the learned potential PET-OMat"}, "ground_state": {"method": "r²SCAN", "program": "our DFT code", "energy_above_hull_meV_per_atom": 31, "magnetic_order": "none"}, "run_times": {"this_property": ["Our DFT code, r²SCAN single point with Bader charges (8 atoms, 1,024 k-points): 30 s on 4 vCPUs (AMD EPYC)."]}}